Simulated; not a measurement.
{"formula": "C14H17BF2N4", "space_group": "P-1", "property": "spin–orbit splittings at the band edges", "method": {"name": "r²SCAN with spin–orbit coupling", "program": "dft", "known_error": "In our tests on 11 semiconductors with no atom heavier than tellurium, r²SCAN's split-off energies were typically 5% under the measured ones (in Carrier and Wei, arXiv:cond-mat/0403409), while its gaps are usually too narrow, and its spin splittings have had only one test against measurement (Sakano et al., arXiv:1205.3005)."}, "notes": ["The bands, and so the gap, were made self-consistent with spin–orbit coupling, with no atom moved.", "The crystal has an inversion, which with time reversal keeps every level twofold, so no band's spins are split.", "Coordinates of k are in the reciprocal axes of the conventional cell."], "caution": "The crystal's structure or ground state is in some doubt; see the notes after the results.", "values": {"r²SCAN_gap_without_the_coupling_eV": 1.02, "r²SCAN_gap_with_the_coupling_eV": 1.02, "valence_top_at": "zone-boundary point k = (0.5, 0, 0)", "conduction_bottom_at": "zone-boundary point k = (0.5, 0, −0.5)", "valence_spin_splitting_meV": 0, "valence_spin_splitting_coefficient_α_eV_Å": 0, "conduction_spin_splitting_meV": 0, "conduction_spin_splitting_coefficient_α_eV_Å": 0}, "structure": {"cell": {"a": 7.135, "b": 7.422, "c": 13.011, "alpha": 96.19, "beta": 99.76, "gamma": 92.84}, "sites": [["C", "2i", 0.1317, 0.2552, 0.4519], ["C", "2i", 0.1789, 0.4249, 0.4219], ["C", "2i", 0.1932, 0.2713, 0.5608], ["C", "2i", 0.2037, 1.0008, 0.8229], ["C", "2i", 0.2083, 0.9312, 0.9168], ["C", "2i", 0.2084, 0.7843, 0.1077], ["C", "2i", 0.2579, 0.1845, 0.8204], ["C", "2i", 0.267, 0.5392, 0.5124], ["C", "2i", 0.2675, 0.0422, 0.0139], ["C", "2i", 0.3181, 0.2959, 0.9159], ["C", "2i", 0.3226, 0.2274, 0.0106], ["C", "2i", 0.3217, 0.8139, 0.4215], ["C", "2i", 0.3177, 0.092, 0.2042], ["C", "2i", 0.3445, 0.731, 0.5243], ["H", "2i", 0.0609, 0.1356, 0.4037], ["H", "2i", 0.0588, 0.7561, 0.0705], ["H", "2i", 0.1532, 0.4632, 0.3433], ["H", "2i", 0.1598, 0.9121, 0.7503], ["H", "2i", 0.1673, 0.7888, 0.9153], ["H", "2i", 0.1713, 0.8178, 0.3875], ["H", "2i", 0.2244, 0.755, 0.1886], ["H", "2i", 0.2184, 0.1997, 0.2071], ["H", "2i", 0.2753, 0.8116, 0.581], ["H", "2i", 0.2952, 0.6931, 0.0672], ["H", "2i", 0.3086, 0.0128, 0.2688], ["H", "2i", 0.3592, 0.4383, 0.9153], ["H", "2i", 0.3692, 0.3169, 0.0827], ["H", "2i", 0.3849, 0.953, 0.4347], ["H", "2i", 0.3912, 0.7361, 0.3646], ["H", "2i", 0.4618, 0.1565, 0.2147], ["H", "2i", 0.4957, 0.7365, 0.5602], ["B", "2i", 0.3228, 0.4651, 0.7158], ["N", "2i", 0.1821, 0.1641, 0.6371], ["N", "2i", 0.2515, 0.2593, 0.7273], ["N", "2i", 0.2754, 0.4432, 0.5957], ["N", "2i", 0.2717, 0.9728, 0.1063], ["F", "2i", 0.2156, 0.5882, 0.7634], ["F", "2i", 0.5148, 0.4974, 0.7574]], "relaxed_in": "r²SCAN+rVV10", "starting_structure": "a measured one from the Crystallography Open Database"}, "ground_state": {"method": "r²SCAN+rVV10", "program": "dft", "energy_above_hull_meV_per_atom": 198, "magnetic_order": "none"}, "notes_on_the_results": {"notes": ["Without the coupling, neither edge is a threefold level that lies clear of the other bands, so no split-off energy is given.", "The remaining notes are on the crystal's structure and ground state.", "Its volume ends 5% smaller than in the measured structure from which it began. The calculation leaves out thermal and zero-point expansion.", "In our tests on crystals of molecules, so narrow a gap in r²SCAN+rVV10 was typically 25 to 40% narrower than HSE06's, which may itself be too narrow."]}, "run_times": {"this_property": ["r²SCAN single point, 2 runs (76 atoms): 13 s (18 k-points) and 42 s (72 k-points) on 16 vCPUs (Intel Xeon).", "r²SCAN single point with band energies, 3 runs (76 atoms, 18 k-points): from 27 s (bands at 30 k-points) to 45 s (bands at 94 k-points) on 16 vCPUs (Intel Xeon), summing to 1.8 min.", "r²SCAN+SOC single point with band energies (76 atoms, 18 k-points, with a search for the band edges over many further k-points): 58 s on 16 vCPUs (Intel Xeon).", "Together these used 59 vCPU-minutes."]}}